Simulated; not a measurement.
{"formula": "CsAuO", "space_group": "I4/mmm", "property": "Mössbauer parameters", "of": {"nucleus": "197Au"}, "method": {"name": "r²SCAN+rVV10", "program": "dft", "known_error": "Those of linear gold(I) were 11 to 38% too small, and those of square-planar gold(III) up to 1.9 mm/s off, most of all where the measured one is near zero."}, "notes": ["Spin–orbit coupling is left out, which can move the gradients at and beside Au. In our tests it moved some heavy elements' by next to nothing, and Bi's in Bi₂Se₃ by over half.", "The line was fitted to shifts from −1.47 to +2.45 mm/s, so one outside that range may be further off.", "The remaining notes are on the crystal's structure and ground state.", "In our tests on compounds of Rh, Ir, Pd, Pt or Au with oxygen or a halogen, the gap in r²SCAN+rVV10 was typically 30 to 50% narrower than HSE06's, which may itself be too wide."], "caution": "The crystal's structure or ground state is in some doubt; see the notes after the results.", "values": {"sites": {"Au": {"isomer_shift_mm_per_s": null, "quadrupole_splitting_mm_per_s": -4.85, "Vzz_1e21_V_per_m2": -45.5, "asymmetry": 0.16, "Vzz_axis": "at right angles to c (towards a neighbouring O)"}}}, "structure": {"cell": {"a": 10.092, "c": 6.137}, "sites": [["Cs", "8i", 0.2981, 0, 0], ["Au", "8h", 0.3532, 0.3532, 0], ["O", "8j", 0.2163, 0.5, 0]], "relaxed_in": "r²SCAN+rVV10", "starting_structure": "a calculated one from the Materials Project"}, "ground_state": {"method": "r²SCAN+rVV10", "program": "dft", "energy_above_hull_meV_per_atom": 0, "magnetic_order": "none"}, "notes_on_the_results": {"notes": ["The parameters are for atoms at rest. Velocities are for the γ ray of 77.3 keV. The splitting has the sign of eQVzz, for the ground level's tabulated quadrupole moment Q of +547 mb (Stone, IAEA, INDC(NDS)-0833, 2021).", "At Au the isomer shift comes out as +3.45 mm/s.", "By Löwdin's projections in the DFT code, Au's d orbitals hold 9.48 electrons, and dxy + dx²−y² − (dxz + dyz)/2 − dz² is +0.41, with z along the axis of Vzz. These counts move charge from anions to cations, so they compare only between sites with like neighbours, and to about 0.03 electron. A positive imbalance makes Vzz more positive, but uneven p orbitals, which aren't counted, often outweigh it.", "The isomer shift is against a source in Pt, from the density at the nucleus by a straight line that is fitted to the measured shifts of 12 sites. It misses those by nearly a fifth of their range, so the shift isn't given as a value.", "The remaining notes are on the crystal's structure and ground state.", "Learned potentials relaxed some other structures of this formula and put them higher, and DFT didn't calculate them, so one may still be lower."]}, "run_times": {"this_property": ["r²SCAN+rVV10 single point with electric field gradients (12 atoms, 160 k-points): 29 s on 4 vCPUs (Intel Xeon).", "r²SCAN+rVV10 single point (12 atoms, 160 k-points): 24 s on 4 vCPUs (AMD EPYC).", "Together these used 3.5 vCPU-minutes."]}}